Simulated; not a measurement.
{"subject": "Diffusion of one Hf adatom on Ni(111)", "series": ["Adatoms on Ni(111), in which the adatom changes", "Hf adatoms on metals' close-packed faces, in which the substrate's metal changes"], "substrate": "The cell has Ni₆₄ and one adatom, in 10.05 × 10.05 Å at 60°, and is 22.0 Å high. It was cut from the fcc crystal (a = 3.554 Å in RPBE), with close-packed rows along x, and its lowest 32 atoms are held. In RPBE the slab's moments of over 0.3 μB are all parallel. The clean slab was relaxed in each semilocal method, also from one random shake, which found nothing lower by over 0.02 eV. No other reconstruction was tried, whatever the real face does.", "method": {"RPBE": "Plane-wave PAW in the DFT code, with a cutoff of 420 eV (the middle of a smooth one), 3 × 3 k-points centred on Γ, Gaussian smearing of 0.15 eV extrapolated to zero, and a dipole correction. Spin is collinear, with a free moment. Each site and saddle is converged to 0.03 eV/Å on DFT's own forces, and each saddle's DFT curvature along its path is negative or nearly zero, unless a doubt says otherwise. Forces had an SCF tolerance of 1e-6 eV an atom, which is looser than the default. Each energy had the default, and the program's search for lower electronic states. In a magnetic slab that search keeps the order of the slab's moments.", "r²SCAN+rVV10": "Converged in the same way at its own lattice constant (-2.5%), with a cutoff of 510 eV. Its points began at RPBE's, and it had no search of its own for other sites or paths.", "search": "The learned potential PET-OMat-S v1.0.0, corrected to this case's 10 RPBE points, proposed the structures. From 6 unlike places it found 2 sites and traced 2 paths between sites, and 4 exchanges with one surface atom, of which DFT followed the lowest if it came within about 0.6 eV of the hops. Every energy here is DFT's, but which sites a saddle joins, and the stability of each point in other directions, rest on that corrected potential. An exchange that DFT didn't follow can still end far below the adatom's lowest site.", "left_out": "The energies have no zero-point or thermal part, and no spin–orbit coupling. The cell is neutral, and the surface has no defects but those named."}, "known_errors": ["Against 87 measured barriers on flat faces, mostly of metals, r²SCAN+rVV10's median error is 26% (0.08 eV), more often too high than too low, which misses our mark of 20%. Between cases that share an adatom or a substrate and differ by over 0.1 eV, it has the right order in 169 of 186 pairs, with a mean error of 47% of the mean difference. The measurements have errors too, and those of different laboratories sometimes differ severalfold. On the 67 that all three have, the median errors are 25% in r²SCAN+rVV10, 26% in PBEsol and 19% in RPBE.", "Against 26 measured adsorption energies of metal atoms, nearly all on metals, r²SCAN+rVV10's median error is 26% (0.53 eV; always guessing the measured median gives 15%), and it binds too strongly in 21. That misses our mark of 10%.", "A harder search from other starts, begun on another potential, was made for 24 random cases of this sort. It changed none of 31 barriers by over 0.03 eV, and 2 more had a value in only one of the searches. Rearranged structures are only met by chance, and it met one over 0.1 eV below the usual search's lowest in 1 of those cases. In one its lowest site was 1.6 eV (20%) higher.", "In 15 random cases on flat metals, two more layers with a finer k-mesh and more vacuum changed barriers by a mean of 0.01 eV (2% of their mean size) and at most 0.03 eV, and adsorption energies by a mean of 0.04 eV (1% or less of their mean size) and at most 0.14 eV. In 1 case the larger cell gave no barrier. In one more the two cells' lowest sites were unlike structures, 2.8 eV apart.", "In 11 random cases on flat metals, a wider cell changed barriers by a mean of 0.01 eV (3% of their mean size) and at most 0.07 eV, and adsorption energies by a mean of 0.04 eV (1% of their mean size) and at most 0.11 eV. In one more the two cells' lowest sites were unlike structures, 1.1 eV apart."], "meanings": "An adsorption energy is from the clean slab and the free atom, and is negative where the atom binds. A barrier for hopping is the highest saddle on the lowest route that was found from the adatom's lowest site to a copy of it, less that site's energy. A structure counts as rearranged, and not as a site, if an atom of the slab has left its place, or if the adatom lies over 2 Å below where it would touch the slab from above (by covalent radii).", "energies_eV": {"barrier for hopping, in the easiest direction": {"RPBE": 0.105, "r²SCAN+rVV10": 0.12}, "adsorption energy": {"RPBE": -5.911, "r²SCAN+rVV10": -6.633}}, "rates_per_second": {"about": "At 25, 100, 250 and 400 °C, for crossing one copy of that saddle from the site that its barrier counts from, by transition-state theory with no tunnelling or recrossing. Every method takes RPBE's prefactors, which treat the adatom alone, on a held slab, as a quantum harmonic oscillator. The prefactors haven't been checked against measurements, and an error of 0.1 eV in a barrier changes a rate 49-fold at 25 °C and 5.6-fold at 400 °C.", "hopping, in the easiest direction": {"prefactor": "1.6e12, 1.6e12, 1.6e12, 1.6e12 (from vibrations of 2.0, 2.0 and 4.8 THz at the site, and 2.4 and 4.8 THz across the saddle)", "RPBE": "2.7e10, 6.2e10, 1.6e11, 2.7e11", "r²SCAN+rVV10": "1.5e10, 3.9e10, 1.1e11, 2.1e11"}}, "routes_in_RPBE": {"barrier for hopping, in the easiest direction": "Routes of this height span the whole plane. On the corrected potential one of them has 2 moves, of 1.4 and 1.5 Å, and advances by (1.2, -2.2) Å."}, "sites_and_saddles_in_RPBE": {"lowest site": {"place": "an hcp hollow (above an atom of the second layer)", "nearest_neighbours_A": "1 Ni at 2.34, 2 Ni at 2.35", "height_over_the_clean_slab's_outermost_atom_A": 1.78, "most_displaced_atom_of_the_slab": "Ni, by 0.08 Å", "adatom's_Bader_charge_e": 1.09, "adatom's_Hirshfeld_moment_muB_along_the_top_layer's": -0.17, "change_in_the_work_function_eV": -1.19, "atoms_around_the_adatom_A": "Hf 0.00 0.00 0.00; Ni 1.32 0.76 -1.78; Ni -1.32 0.76 -1.78; Ni 0.00 -1.53 -1.78; Ni 0.00 2.89 -1.73; Ni 2.50 -1.44 -1.73; Ni -2.50 -1.44 -1.73; Ni 0.00 0.00 -3.83"}, "saddle of the hop": {"energy_over_the_lowest_site_eV": 0.105, "place": "0.3 Å from a bridge", "nearest_neighbours_A": "2 Ni at 2.30, 1 Ni at 2.51", "height_over_the_clean_slab's_outermost_atom_A": 1.79, "most_displaced_atom_of_the_slab": "Ni, by 0.12 Å", "adatom's_Bader_charge_e": 1.1, "adatom's_Hirshfeld_moment_muB_along_the_top_layer's": -0.2, "change_in_the_work_function_eV": -1.18, "adatom's_rough_share_of_the_motion_along_the_path": 0.85, "atoms_around_the_adatom_A": "Hf 0.00 0.00 0.00; Ni -0.92 -1.04 -1.84; Ni 0.44 1.32 -1.84; Ni 1.62 -0.93 -1.67; Ni -2.08 1.20 -1.69; Ni 0.39 -3.14 -1.76; Ni 2.92 1.23 -1.76; Ni -3.39 -0.96 -1.78; Ni -0.87 3.42 -1.78; Ni -0.87 0.50 -3.84; Ni 0.39 -1.67 -3.83; Ni 1.65 0.50 -3.83"}, "other site 1": {"energy_over_the_lowest_site_eV": 0.091, "place": "an fcc hollow (above no atom of the second layer)", "nearest_neighbours_A": "1 Ni at 2.34, 2 Ni at 2.35", "height_over_the_clean_slab's_outermost_atom_A": 1.82, "most_displaced_atom_of_the_slab": "Ni, by 0.06 Å", "adatom's_Bader_charge_e": 1.09, "adatom's_Hirshfeld_moment_muB_along_the_top_layer's": -0.19, "change_in_the_work_function_eV": -1.2, "atoms_around_the_adatom_A": "Hf 0.00 0.00 0.00; Ni 0.00 1.50 -1.80; Ni -1.31 -0.76 -1.80; Ni 1.31 -0.76 -1.80; Ni -2.51 1.44 -1.77; Ni 2.51 1.44 -1.77; Ni 0.00 -2.90 -1.77; Ni 1.26 0.72 -3.85; Ni -1.25 0.72 -3.85; Ni 0.00 -1.45 -3.85"}}, "clean_surface": {"work_function_eV": {"RPBE": 4.86, "r²SCAN+rVV10": 4.98}, "top_layer's_d_band_centre_from_the_Fermi_level_eV": {"RPBE": {"Ni": -1.41}}, "largest_Hirshfeld_moment_of_an_atom_muB": {"RPBE": 0.71, "r²SCAN+rVV10": 0.84}}, "free_atom": {"moment_muB": {"RPBE": 2.0, "r²SCAN+rVV10": 2.0}}, "run_times": ["r²SCAN+rVV10 relaxation of a bulk metal in the DFT code (1 atoms): 9 s on 8 vCPUs (AMD EPYC).", "r²SCAN+rVV10 relaxation of a clean slab (64 atoms): 390 s on 16 vCPUs (AMD EPYC).", "RPBE relaxation of a bulk metal in the DFT code (1 atoms): 8 s on 8 vCPUs (AMD EPYC).", "RPBE relaxation of a clean slab, 2 runs (64 atoms): 31 to 157 s each on 16 vCPUs (AMD EPYC).", "search for sites and paths on the learned potential PET-OMat-S v1.0.0 (65 atoms): 139 s on 8 vCPUs (AMD EPYC).", "RPBE single points that steer the search in the DFT code, 3 runs (65 atoms): 109 to 267 s each on 16 vCPUs (AMD EPYC).", "search for sites and paths on the learned potential PET-OMat-S v1.0.0, corrected to the DFT points so far, 2 runs (65 atoms): 117 to 132 s each on 8 vCPUs (AMD EPYC, Intel Xeon).", "RPBE points that settle a minimum, and its search for lower states, in the DFT code, 2 runs (65 atoms): 398 to 902 s each on 16 vCPUs (Intel Xeon).", "RPBE points that settle a saddle, and its search for lower states, in the DFT code (65 atoms): 405 s on 16 vCPUs (AMD EPYC).", "RPBE single point of a clean slab, with the search for lower states, in the DFT code (64 atoms): 146 s on 16 vCPUs (AMD EPYC).", "RPBE states of a free atom in the DFT code (1 atoms): 27 s on 8 vCPUs (AMD EPYC).", "RPBE single points for the adatom's vibrations in the DFT code, 2 runs (65 atoms): 258 to 346 s each on 16 vCPUs (AMD EPYC).", "r²SCAN+rVV10 single point of a clean slab, with the search for lower states, in the DFT code (64 atoms): 299 s on 16 vCPUs (AMD EPYC).", "r²SCAN+rVV10 states of a free atom in the DFT code (1 atoms): 101 s on 8 vCPUs (AMD EPYC).", "r²SCAN+rVV10 points that settle a minimum, and its search for lower states, in the DFT code, 2 runs (65 atoms): 814 to 1,300 s each on 16 vCPUs (AMD EPYC).", "r²SCAN+rVV10 points that settle a saddle, and its search for lower states, in the DFT code (65 atoms): 2,011 s on 16 vCPUs (Intel Xeon)."]}